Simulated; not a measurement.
{"formula": "NaHSO4·H2O", "space_group": "Cc", "property": "Pockels effect", "method": {"name": "r²SCAN perturbation theory for χ⁽²⁾, the Raman tensors, the Born charges and the vibrations at Γ, in a clamped cell at 0 K and at low optical frequency", "program": "The DFT code, with our own scripts for combining those by Veithen, Gonze and Ghosez's formula", "known_error": "In our tests on ten bulk crystals with gaps over 1.5 eV in r²SCAN, a main entry was typically 16% from the measured one and 0.6 to 1.3 times it, but three or four times off against films of AlN and GaN, and other entries were rougher."}, "notes": ["r is in Voigt's notation, with x along a, y along b and z normal to both. Symmetry gives the entries that aren't listed, and all change sign in the inverted crystal.", "Each largest value is over all polarisations of the light and directions of the field. The field's sense, which isn't given, is the one that makes r positive, and its parts' signs follow that.", "A field E changes the refractive index n by −n³rE/2.", "The groups that contain hydrogen are held in one orientation here. In a real crystal such groups often turn or are disordered, which can average their share of the effect away.", "The electrons' and the ions' parts are given for the six largest entries only.", "The remaining notes are on the crystal's structure and ground state.", "The gap in r²SCAN is typically 20 to 30% too narrow, by our tests."], "structure": {"cell": {"a": 7.78, "b": 7.724, "c": 7.972, "beta": 117.27}, "sites": [["Na", "4a", 0, 0.0269, 0], ["H", "4a", 0.0531, 0.2599, 0.2955], ["H", "4a", 0.342, 0.3016, 0.7125], ["H", "4a", 0.3827, 0.0402, 0.4963], ["S", "4a", 0.0174, 0.3818, 0.7487], ["O", "4a", 0.0895, 0.2417, 0.6767], ["O", "4a", 0.1592, 0.4815, 0.3383], ["O", "4a", 0.3399, 0.0321, 0.0749], ["O", "4a", 0.4291, 0.1797, 0.3651], ["O", "4a", 0.4729, 0.3433, 0.7513]], "relaxed_in": "r²SCAN", "starting_structure": "a measured one from the Crystallography Open Database"}, "values": {"largest_r_pm_per_V": 2.73, "largest_n3r_pm_per_V": 8.77, "largest_n3r_over_the_permittivity_along_the_field_pm_per_V": 1.48, "of_the_largest_r": {"light_polarised": "at θ = 25° from z and φ = 180° from x", "field": "at θ = 34° from z and φ = 180° from x", "electrons_part_pm_per_V": 0.22, "ions_part_pm_per_V": 2.51, "clamped_permittivity_along_the_field": 5.96, "vibrations_that_give_most": [{"frequency_cm-1": 1037, "part_pm_per_V": 0.54, "kinetic_energy": "87% on O and 12% on S"}, {"frequency_cm-1": 171, "part_pm_per_V": 0.53, "kinetic_energy": "55% on O and 36% on Na"}, {"frequency_cm-1": 2993, "part_pm_per_V": 0.51, "kinetic_energy": "93% on H"}]}, "r_pm_per_V": {"r33": 1.48, "r53": -1.43, "r31": -1.32, "r62": -1.21, "r21": -1.1, "r23": 0.99, "r11": 0.91, "r51": 0.8, "r42": 0.52, "r13": -0.27}, "electrons_parts_pm_per_V": {"r33": 0.33, "r53": 0.01, "r31": 0.0, "r62": -0.3, "r21": -0.31, "r23": 0.13}, "ions_parts_pm_per_V": {"r33": 1.15, "r53": -1.44, "r31": -1.32, "r62": -0.91, "r21": -0.79, "r23": 0.85}, "refractive_indices_for_light_polarised": {"at θ = 35° from z and φ = 0° from x": 1.439, "along b": 1.464, "at θ = 55° from z and φ = 180° from x": 1.487}}, "measured": ["Measured: refractive index 1.43 (at 589 nm, least principal value, 298 K).", "Measured: refractive index 1.47 (at 589 nm, greatest principal value, 298 K).", "Measured: refractive index 1.43 (at 589 nm, least principal value)."], "ground_state": {"method": "r²SCAN", "program": "dft", "energy_above_hull_meV_per_atom": 0, "magnetic_order": "none"}, "notes_on_the_results": {"notes": ["The electrons' response keeps r²SCAN's own gap, which is about 6.2 eV on its k-mesh, though a mesh can miss the band edges. The cell is clamped, as above its acoustic resonances, so the part that a piezoelectric strain adds is left out.", "The product n³r is largest for about the same light and field as r.", "The ratio of n³r to the clamped permittivity along the field is largest for about the same light and field as r."]}, "run_times": {"this_property": ["r²SCAN DFPT Raman tensors and χ⁽²⁾ with their ground state (20 atoms, 18 k-points, 48-point k-mesh for the density and further k-points of its own for the field's response): 29 s on 16 vCPUs (AMD EPYC).", "r²SCAN DFPT Γ-point phonons, permittivity and Born charges with their ground state (20 atoms, 45 k-points, further k-points of its own for the field's response): 33 s on 16 vCPUs (AMD EPYC).", "Together these used 17 vCPU-minutes."]}}